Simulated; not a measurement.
{"formula": "As2Te2S", "space_group": "R-3m", "property": "Bader charges", "method": {"name": "r²SCAN+rVV10, with Bader's analysis of the density", "program": "our DFT code", "known_error": "In our tests on over 100 crystals, our DFT code's and VASP's mean charges of an element differed by 0.01 e in the median, and by about 0.3 e at most, in perchlorates, where our DFT code's match a calculation with all the electrons."}, "notes": ["A Bader charge is not an oxidation state: in a salt it's usually smaller, and in an alloy it also counts how the atoms share the space.", "Our own script averages the atoms' charges, and gives any maximum of the density on a bond between two like atoms of a non-metal or metalloid to those atoms.", "The values leave out spin–orbit coupling.", "The remaining notes are on the crystal's structure and ground state.", "Without spin–orbit coupling, a narrow gap in r²SCAN+rVV10 of a compound of Sb, Te, Hg or Tl can be too wide as well as too narrow.", "With spin–orbit coupling a gap in r²SCAN+rVV10 is usually too narrow, so it needn't be nearer the real one than the gap without."], "values": {"mean_charges_e": {"As": 0.43, "Te": -0.1, "S": -0.67}, "mean_basin_volumes_Å3": {"As": 18.5, "Te": 34.8, "S": 21.6}}, "structure": {"cell": {"a": 3.903, "c": 29.141}, "sites": [["As", "6c", 0, 0, 0.3867], ["Te", "6c", 0, 0, 0.2241], ["S", "3a", 0, 0, 0]], "relaxed_in": "r²SCAN+rVV10", "starting_structure": "a calculated one from the Alexandria database"}, "ground_state": {"method": "r²SCAN+rVV10", "program": "our DFT code", "energy_above_hull_meV_per_atom": 31, "magnetic_order": "none"}, "run_times": {"this_property": ["Our DFT code, r²SCAN+rVV10 single point with Bader charges (5 atoms, 432 k-points): 10 s on 4 vCPUs (Intel Xeon)."]}}